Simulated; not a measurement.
{"formula": "Ni4GeSi3", "space_group": "P2_1/m", "property": "optical response and colour of a metal", "method": {"name": "r²SCAN", "program": "dft", "known_error": "In our tests on 21 metals, its reflectance near 633 nm missed the measured one by 4 percentage points in the median, but by 19 to 28 in copper, TiN and AuAl₂, and in an earlier test by 38 in VN."}, "notes": ["The spectrum is that of independent particles, without local fields or spin–orbit coupling. The free electrons' damping isn't calculated, but taken as 0.1 eV. The transitions between bands are smeared by 0.1 eV, and their lifetimes, which would smooth peaks and dips, are left out.", "A reflectance is a flat surface's at normal incidence, and the colour is that of its mirror reflection in daylight. They and ε are means over polarisations. The film is free-standing and has that mean ε, and the sunlight is AM1.5G. The sphere is far smaller than the wavelength, and a value for a range is a mean over photon energy.", "The lowest plasmon is taken as the first energy at which ε₁ rises through zero with an ε₂ under 2, or under 5 if that zero is sharp. The strongest peak of energy loss can lie far higher. Over 8 eV ε₁ often grazes zero, so the plasmon can be many eV wide, and another zero could have counted. Its energy hasn't been tested against measurement."], "structure": {"cell": {"a": 5.175, "b": 3.358, "c": 11.275, "beta": 90.07}, "sites": [["Ni", "2e", 0.0057, 0.25, 0.0925], ["Ni", "2e", 0.0125, 0.25, 0.592], ["Ni", "2e", 0.4964, 0.25, 0.6533], ["Ni", "2e", 0.5126, 0.25, 0.1521], ["Ge", "2e", 0.1838, 0.25, 0.2921], ["Si", "2e", 0.183, 0.25, 0.7939], ["Si", "2e", 0.6801, 0.25, 0.9586], ["Si", "2e", 0.6818, 0.25, 0.4604]], "relaxed_in": "r²SCAN", "starting_structure": "an ordered model of a disordered alloy, made by putting other elements into a structure from the Materials Project or the Crystallography Open Database and relaxing it with the learned potential PET-OMat"}, "values": {"unscreened_plasma_energy_of_free_electrons_eV": 5.28, "least_unscreened_plasma_energy_over_polarisations_eV": 4.69, "polarisation_of_plasmon_and_onset": "in the direction in which the crystal conducts best", "lowest_plasmon_eV": 20.5, "interband_onset_eV": null, "reflectance_percent": {"450 nm": 48, "550 nm": 53, "633 nm": 51, "650 nm": 50}, "permittivity_at_633_nm": {"ε1": 7.3, "ε2": 22}, "interband_ε2": {"0.5 eV": 19, "0.75 eV": 17, "1 eV": 13, "1.25 eV": 13, "1.5 eV": 17, "2 eV": 22, "3 eV": 13, "5 eV": 15}, "colour_CIELAB": {"L*": 77, "a*": -2, "b*": 5, "C*": 5}, "sunlight_absorbed_by_an_opaque_piece_percent": 46, "daylight_through_a_10_nm_film_percent": 21, "width_of_hyperbolic_range_eV": 0.0, "absorption_of_a_small_sphere_in_water_um2_per_um3": {"400 to 700 nm": 14, "700 to 1350 nm": 7.0}, "mean_interband_ε2_from_800_to_2500_nm": 15}, "ground_state": {"method": "r²SCAN", "program": "dft", "energy_above_hull_meV_per_atom": 23, "magnetic_order": "none"}, "notes_on_the_results": {"notes": ["The free electrons' plasma energy is 5.28 eV (5.7 along a, 5.4 along b and 4.7 along c). The plasmon is given for light polarised in the direction in which the crystal conducts best. That polarisation's ε₁ first rises through zero at 1.25 eV, but with an ε₂ of 12 that is too damped to count as a plasmon. The lowest zero that is sharp, or has little loss, is the plasmon at 20.50 eV.", "Up to 8 eV, the mean ε₂ of the transitions between bands has local peaks of 22 at 2.1 eV and 16 at 4.8 eV. For light polarised in the direction in which the crystal conducts best, the ε₂ of the transitions between bands is already over 1 at 0.3 eV, the lowest energy that is looked at, so no onset is given. A clear window, in which it stays under 1 just above the plasmon, is looked for only where the plasmon lies under 5 eV.", "At 633 nm, depending on the polarisation, the reflectance runs from 47 to 54%, a contrast of 7 points.", "Between 0.5 and 5 eV, a small sphere of it in water absorbs with its most prominent peak at 1.17 eV, where its cross-section for each volume is 8.6 μm² per μm³ and ε is −3.0 + 11i for the polarisation that absorbs most. By 5 eV that cross-section has risen further, to 34. The sphere's plasmon needs ε₁ near −3.5 and a small ε₂.", "From 2.33 eV to 2.87 eV, ε₁ is negative for one polarisation and positive for another, and that is the widest of several such stretches. But to count as hyperbolic it has to be larger in size than ε₂ in both, and no such range is 0.05 eV wide. Within that stretch it comes nearest at 2.60 eV, where ε is −0.90 + 18i along b and 2.1 + 16i nearly perpendicular to the bc plane."]}, "run_times": {"this_property": ["r²SCAN single point with independent-particle optics (16 atoms, 300 k-points, 103 empty bands): 44 min on 16 vCPUs (AMD EPYC)."]}}